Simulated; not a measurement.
{"stack_from_the_bottom_up": "Al3Sc(111) | about 28 O atoms per nm² | Al3Sc(111)", "subject": "The electrical resistance and the adhesion of a join that holds foreign atoms, such as an etch, a precursor or the air leaves, as at the floor of a via in a chip's wiring.", "series": ["Conductors on both sides of about 28 O atoms per nm² (what changes is the conductor)", "O between two crystals of Al3Sc(111) (what changes is its amount)"], "method": {"structure": "Plane-wave PAW r²SCAN in our DFT code, at 0 K, with a smooth cutoff centred on 540 eV and no spin–orbit coupling. The slab has 144 atoms and 87 Å², with vacuum beyond it and a dipole correction. Its crystals share one plane lattice, at which each bulk was relaxed along the normal. Each lead's outer planes keep that bulk's spacing, and the upper ones move as one block. The rest was relaxed with 12 k-points in the plane and 0.2 eV of Gaussian smearing, without spin.", "search": "The learned potentials PET-MAD-XS and PET-MAD proposed forms, in 3,015 relaxations and short anneals. Those varied each crystal's translation and twin, the foreign atoms' places, those of a compound's unlike atoms, and the number of each lead's atoms at its face (by whole formula units), which come from or go to its bulk. The first, independent searches ended 0.34, 0.55, 0.63 and 0.64 J/m² over PET-MAD's lowest, and others went on from their forms, so a lower one may well exist. r²SCAN relaxed 12 forms, and the lowest that kept both leads' crystals whole is given. The faces, their orientation and the repeat were chosen, and the foreign atoms were kept at the join and from forming a gas's molecules, so their loss wasn't tried.", "resistance": "Landauer transmission at zero bias between two semi-infinite perfect crystals, from plane-wave PAW DFT in our DFT code, in r²SCAN, PBEsol and LAK (the meta-GGA of Lebeda, Aschebrock and Kümmel), all on one structure. The junction's potential comes from a slab of 240 atoms, with about 15 Å or more of each crystal, k-points that span 38 Å or more, a Gaussian smearing of 0.1 eV and no search for lower electronic states. Each crystal's potential comes from a bulk run of its own. The plane waves fade out smoothly around 540 eV in r²SCAN, 510 eV in PBEsol and 570 eV in LAK. The conductance per area, G, is averaged over the electrons' energies at 300 K, with the atoms at rest, and is summed over 597 inequivalent k-points in r²SCAN, which the program refined. With G₁ and G₂ the perfect crystals' ballistic conductances, the specific resistance is 1/G − (1/G₁ + 1/G₂)/2, a formula that takes the arriving electrons' directions to be randomised. 1 fΩ m² is 10⁻¹⁵ Ω m².", "adhesion": "The work of separation is the least that was found for a cut at the join, with the foreign atoms free to take any place on either face, so a fast crack may need more. The leads' atoms only relax after each such move, though that can rebuild a face. None comes from or goes to the bulk on parting, so the faces keep any vacancies of the join. The potentials relaxed 1,300 partings, and r²SCAN their best 6. Those came from two independent searches, whose works differed by 0.18 J/m² (8.1%). They tried other places for the foreign atoms only in cuts that ran among them or within about a plane of the nearest, though then from any depth, and only relaxed the other cuts. Each half keeps the stack's plane lattice, and was shaken and relaxed by r²SCAN, with no other search for reconstructions. The energies are single points with 22 k-points and 0.15 eV of smearing, extrapolated to none, each with a search for lower electronic states, which tries other magnetic orders in r²SCAN only. PBEsol and RPBE use r²SCAN's structures, scaled evenly to their own mean volume of the two leads."}, "checks_and_errors": {"resistance": "This method missed its lab check. On sharp joins of 27 pairs of elemental metals, the main method differed from the resistances measured in cold, mostly sputtered multilayers by a factor of 1.8 on average, with 16 too high, and several off by over threefold. A magnet counted by a quarter of the sum of its two spins' resistances. Without the 4 pairs that mix most in those samples the mean factor was 1.6. Where two pairs' measurements differ by over 75%, it ordered them rightly 83% of the time. Through a layer of h-BN it was many orders of magnitude under the one measurement, whose transferred sheet may not have been in clean contact. We found no usable measurement for a conducting liner, a residue or a compound's join. As a second code, SIESTA with TBtrans repeated 88 of our smaller junctions in PBEsol, on the same structures and by the same formula. Of those, 53 had a liner or residue, and 81 were drawn at random. It gave no result on 2 more. It hadn't finished 2 more. Our DFT code's whole resistance differed from SIESTA's by a median 1.9%, and by at most 17%.", "adhesion": "Works of adhesion missed our lab check, on 12 similar pairs, nearly all with Cu. Clean cells at 0 K differed from the measurements, most of which were made hot, by 99% of their size on average (10 too high).", "our_tests_of_these_stacks": "In 12 stacks, longer leads with refined k-points moved the resistance by under 4%, but by 9% through graphene. In eight, denser k-points moved the work by under 1%. The structure is far less sure. Nearly tied forms have differed twofold in resistance. In ten such joins a repeat of 1.6 to 2 times the area, with nearly the same amount, changed the resistance by a median 11% and by up to 33%. It changed the work by a median 11% and by up to 43%, except that the weakest join's doubled. Those changes include any misses of the searches. In 12 drawn at random, a search of twice the effort from another seed ended over 0.01 J/m² lower twice and higher twice, by up to 0.09 J/m² (about 4% of a typical work). ", "limits": "A join with foreign atoms is in the lowest form that was found with the conductors' faces free to rearrange, and not as a process would leave it. Leads of one conductor are aligned or twinned, so their clean join has no ordinary grain boundary and little or no resistance, whereas two conductors' has its own. The repeat is too small for wide islands. Semilocal functionals can make an oxide or a halide conduct too well."}, "layers_in_r²SCAN": {"lower Al3Sc": {"crystal": "L12", "surface_cells": 3, "principal_strains_in_the_plane_percent": [0.0, 0.0], "strain_along_the_normal_percent": 0.0}, "O": {"atoms": {"O": 24}, "atoms_per_nm2": 27.7, "range_of_their_heights_A": 3.65}, "upper Al3Sc": {"crystal": "L12", "surface_cells": 3, "principal_strains_in_the_plane_percent": [0.0, 0.0], "strain_along_the_normal_percent": 0.0, "least_angle_between_its_closest_rows_and_those_of_the_crystal_below_deg": 0, "orientation": "the lower lead's"}, "the_conductor's_atoms_at_the_join_beyond_two_perfect_faces": 0}, "resistance": {"by_method": {"r²SCAN": {"specific_resistance_fOhm_m2": 280, "conductance_per_fOhm_m2": 0.003543, "perfect_crystal's_ballistic_conductance_per_fOhm_m2": 0.545, "percent_of_channels_reflected": 99.4, "program's_estimate_of_the_k_sum's_error_in_the_conductance_percent": 1.0}, "PBEsol": {"specific_resistance_fOhm_m2": 209, "conductance_per_fOhm_m2": 0.004754, "perfect_crystal's_ballistic_conductance_per_fOhm_m2": 0.548, "percent_of_channels_reflected": 99.1, "program's_estimate_of_the_k_sum's_error_in_the_conductance_percent": 1.0}, "LAK": {"specific_resistance_fOhm_m2": 325, "conductance_per_fOhm_m2": 0.003059, "perfect_crystal's_ballistic_conductance_per_fOhm_m2": 0.545, "percent_of_channels_reflected": 99.4, "program's_estimate_of_the_k_sum's_error_in_the_conductance_percent": 1.0}}, "range_across_methods_as_percent_of_their_mean": 43.0, "what_it_adds_to_a_via_of_10_by_10_nm_in_r²SCAN_ohm": 2800}, "adhesion": {"the weakest cut": {"work_of_separation_J_m2": {"r²SCAN": 2.27, "PBEsol": 2.46, "RPBE": 1.76}, "O_atoms_on_each_half": {"lower": 24, "upper": 0}, "outer_layers_of_each_relaxed_half_ending_at_its_face": {"lower": "4 O + 4 Sc (over 0.8 Å) / 5 O / 8 Al + 7 O (over 1.0 Å) / 1 O", "upper": "9 Al + 3 Sc / 9 Al + 3 Sc / 1 Al"}, "work_functions_of_the_parted_faces_in_r²SCAN_eV": {"lower half": 3.83, "upper half": 4.29}}}, "with_copper_for_comparison": {"Cu(111) | about 28 O atoms per nm² | Cu(111)": {"specific_resistance_fOhm_m2": {"r²SCAN": 71.8, "PBEsol": 53.6, "LAK": 84.1}, "work_of_separation_J_m2": {"r²SCAN": 1.22, "PBEsol": 1.03, "RPBE": 0.43}, "notes": ["On parting, 21 Cu of the leads moved by over 1 Å (up to 3.6), and the work includes whatever that rebuilding gains."]}}, "bonds_and_charges_in_r²SCAN": {"O": {"its_atoms": {"O": {"atoms": 24}}, "their_neighbours": {"O-O": {"shortest_A": 2.65}, "O-Al": {"shortest_A": 1.86, "within_2.24_A": {"for_each_atom": 2.2, "mean_A": 1.9}}, "O-Sc": {"shortest_A": 2.08, "within_2.53_A": {"for_each_atom": 1.5, "mean_A": 2.15}}}, "the_leads'_atoms_within_its_range_of_heights": {"Sc": {"atoms": 6}}, "the_leads'_atoms_that_it_touches_beyond_that_range": {"Al": {"atoms": 18}}}, "the leads' deeper relaxed planes": {"lower Al3Sc": {"Al": {"atoms": 18}, "Sc": {"atoms": 6}}, "upper Al3Sc": {"Sc": {"atoms": 6}, "Al": {"atoms": 18}}}}, "notes": ["From the bottom up, the repeat's layers of atoms around the O are 9 Al + 3 Sc / 9 Al / 3 O / 9 O / 3 Sc / 3 Sc / 9 O / 3 O / 9 Al / 9 Al + 3 Sc, with 2.4, 0.6, 0.5, 1.1, 0.5, 1.1, 0.5, 0.6 and 2.4 Å between their mean heights. The plane there that the fewest bonds between the leads' atoms cross has 14% as many as in the lower crystal, counting a bond as fading from 2.98 to 3.32 Å.", "On parting, 1 Al of the leads moved by over 1 Å (up to 1.9), and the work includes whatever that rebuilding gains.", "In r²SCAN, PBEsol and LAK: under 1% of the channels pass, so this is tunnelling, for which the method gives only trends and orders of magnitude."], "structure": {"about": "The relaxed slab. Its first 24 atoms and its next 24 are perfect crystal, which the lower and the upper lead continue.", "cell_A": [[10.0101, 0.0, 0.0], [-5.005, 8.669, 0.0], [0.0, 0.0, 37.0]], "atoms_A": [["Al", -1.668, 5.779, 8.859], ["Al", 3.337, 2.89, 8.859], ["Al", 8.342, 0.0, 8.859], ["Al", 0.834, 1.445, 8.859], ["Al", 0.834, 7.224, 8.859], ["Al", 5.839, 4.334, 8.859], ["Al", 0.834, 4.334, 8.859], ["Al", 5.839, 1.445, 8.859], ["Al", -4.171, 7.224, 8.859], ["Sc", -1.668, 2.89, 8.859], ["Sc", 3.337, 0.0, 8.859], ["Sc", 3.337, 5.779, 8.859], ["Al", 1.668, 0.0, 6.5], ["Al", 1.668, 5.779, 6.5], ["Al", 6.673, 2.89, 6.5], ["Al", -0.834, 4.334, 6.5], ["Al", 4.171, 1.445, 6.5], ["Al", 4.171, 7.224, 6.5], ["Al", -0.834, 7.224, 6.5], ["Al", 4.171, 4.334, 6.5], ["Al", -0.834, 1.445, 6.5], ["Sc", -3.337, 5.779, 6.5], ["Sc", 1.668, 2.89, 6.5], ["Sc", 6.673, 0.0, 6.5], ["Sc", -3.339, 5.779, 28.018], ["Sc", 1.666, 2.89, 28.018], ["Sc", 6.671, 0.0, 28.018], ["Al", -0.837, 7.224, 28.018], ["Al", 4.168, 4.334, 28.018], ["Al", -0.837, 1.445, 28.018], ["Al", -0.837, 4.334, 28.018], ["Al", 4.168, 1.445, 28.018], ["Al", 4.168, 7.224, 28.018], ["Al", 1.666, 0.0, 28.018], ["Al", 1.666, 5.779, 28.018], ["Al", 6.671, 2.89, 28.018], ["Sc", -1.671, 2.89, 30.377], ["Sc", 3.334, 0.0, 30.377], ["Sc", 3.334, 5.779, 30.377], ["Al", 0.832, 4.334, 30.377], ["Al", 5.837, 1.445, 30.377], ["Al", -4.173, 7.224, 30.377], ["Al", 0.832, 1.445, 30.377], ["Al", 0.832, 7.224, 30.377], ["Al", 5.837, 4.334, 30.377], ["Al", -1.671, 5.779, 30.377], ["Al", 3.334, 2.89, 30.377], ["Al", 8.339, 0.0, 30.377], ["Al", 5.882, 4.41, 16.011], ["Al", 3.249, 2.89, 16.012], ["Al", 8.254, 0.0, 16.012], ["Al", 0.877, 1.52, 16.011], ["Al", 0.877, 7.3, 16.011], ["Al", -4.128, 7.149, 16.011], ["Al", 0.877, 4.259, 16.011], ["Al", 5.882, 1.369, 16.011], ["Al", -1.756, 5.779, 16.012], ["Sc", -1.669, 2.89, 18.17], ["Sc", 3.335, 0.0, 18.17], ["Sc", 3.336, 5.779, 18.17], ["Al", 1.69, 0.0, 13.615], ["Al", 1.69, 5.779, 13.615], ["Al", 6.695, 2.89, 13.615], ["Al", -0.846, 4.315, 13.617], ["Al", 4.159, 1.425, 13.617], ["Al", 4.159, 7.204, 13.617], ["Al", -0.846, 7.244, 13.617], ["Al", 4.159, 4.354, 13.617], ["Al", -0.846, 1.465, 13.617], ["Sc", -3.337, 5.779, 13.615], ["Sc", 1.668, 2.89, 13.615], ["Sc", 6.674, 0.0, 13.615], ["Al", -0.011, 2.89, 11.24], ["Al", 4.994, 0.0, 11.24], ["Al", 4.994, 5.779, 11.24], ["Al", -2.498, 7.235, 11.242], ["Al", 2.507, 4.345, 11.242], ["Al", 7.512, 1.456, 11.242], ["Al", 2.507, 1.434, 11.242], ["Al", 2.507, 7.213, 11.242], ["Al", -2.498, 4.324, 11.242], ["Sc", -0.002, 0.0, 11.222], ["Sc", -0.002, 5.779, 11.222], ["Sc", 5.003, 2.89, 11.222], ["Sc", -3.338, 5.779, 18.708], ["Sc", 1.667, 2.89, 18.708], ["Sc", 6.672, 0.0, 18.708], ["Al", -0.88, 7.3, 20.866], ["Al", 4.125, 4.41, 20.866], ["Al", -0.88, 1.52, 20.866], ["Al", -0.88, 4.259, 20.866], ["Al", 4.125, 1.369, 20.866], ["Al", 4.126, 7.149, 20.866], ["Al", 1.753, 0.0, 20.865], ["Al", 1.753, 5.779, 20.865], ["Al", 6.758, 2.89, 20.865], ["Sc", -1.671, 2.89, 23.262], ["Sc", 3.334, 0.0, 23.262], ["Sc", 3.334, 5.779, 23.262], ["Al", 0.843, 4.315, 23.26], ["Al", 5.848, 1.425, 23.26], ["Al", -4.162, 7.204, 23.26], ["Al", 0.843, 1.465, 23.26], ["Al", 0.843, 7.244, 23.26], ["Al", 5.848, 4.354, 23.26], ["Al", -1.693, 5.779, 23.262], ["Al", 3.312, 2.89, 23.262], ["Al", 8.317, 0.0, 23.262], ["Sc", -0.001, 0.0, 25.655], ["Sc", -0.001, 5.779, 25.655], ["Sc", 5.004, 2.89, 25.655], ["Al", 2.496, 1.456, 25.636], ["Al", 2.496, 7.235, 25.636], ["Al", -2.509, 4.345, 25.636], ["Al", -2.509, 7.213, 25.636], ["Al", 2.496, 4.324, 25.636], ["Al", 7.501, 1.434, 25.636], ["Al", 0.008, 2.89, 25.638], ["Al", 5.013, 0.0, 25.638], ["Al", 5.013, 5.779, 25.638], ["O", 2.439, 1.554, 17.119], ["O", 7.444, 1.336, 17.119], ["O", 2.564, 4.444, 19.758], ["O", 5.13, 0.0, 17.119], ["O", 7.569, 1.554, 19.758], ["O", 2.564, 7.115, 19.758], ["O", -2.441, 4.225, 19.758], ["O", -0.002, 0.0, 20.262], ["O", 4.878, 0.0, 19.758], ["O", -2.567, 4.444, 17.119], ["O", -2.566, 7.115, 17.119], ["O", 2.439, 7.333, 17.119], ["O", -0.002, 5.779, 20.261], ["O", 5.005, 2.89, 16.616], ["O", 0.0, 5.779, 16.616], ["O", 4.878, 5.779, 19.758], ["O", -0.128, 2.89, 19.758], ["O", 2.564, 1.336, 19.758], ["O", 2.439, 4.225, 17.119], ["O", 0.125, 2.89, 17.119], ["O", 5.003, 2.89, 20.261], ["O", 5.13, 5.779, 17.119], ["O", -2.441, 7.333, 19.758], ["O", 0.0, 0.0, 16.616]]}, "run_times": ["r²SCAN relaxation of a bulk crystal, in our DFT code (4 atoms): 14 s on 16 vCPUs (AMD EPYC).", "r²SCAN relaxation of the bulk crystals on their common plane lattice, in our DFT code (4 atoms): 18 s on 16 vCPUs (AMD EPYC).", "search for the stack's forms with the learned potentials PET-MAD-XS and PET-MAD, 10 runs (144 atoms): 1,705 to 5,813 s each on 16 vCPUs (AMD EPYC, Intel Xeon).", "r²SCAN relaxation of the stack, in our DFT code, 12 runs (144 atoms): 26 to 34 s each on one H200.", "r²SCAN single point, in our DFT code, 3 runs (49 to 144 atoms): 19 to 42 s each on one H200.", "search for the weakest cut with the learned potentials PET-MAD-XS and PET-MAD, 2 runs (144 atoms): 561 to 1,167 s each on 16 vCPUs (AMD EPYC).", "r²SCAN relaxation of one of the parted halves, in our DFT code, 11 runs (49 to 95 atoms): 9 to 34 s each on one H200.", "r²SCAN relaxation of one of the parted halves, in our DFT code (49 atoms): 12 s on one H100.", "PBEsol relaxation of a bulk crystal, in our DFT code (4 atoms): 15 s on 16 vCPUs (AMD EPYC).", "PBEsol single point, in our DFT code, 3 runs (49 to 144 atoms): 14 to 22 s each on one H200.", "RPBE relaxation of a bulk crystal, in our DFT code (4 atoms): 16 s on 16 vCPUs (AMD EPYC).", "RPBE single point, in our DFT code, 3 runs (49 to 144 atoms): 13 to 26 s each on one H200.", "r²SCAN transmission in our DFT code, 2 runs (240 atoms): 70 to 263 s each on one H200.", "PBEsol transmission in our DFT code, 2 runs (240 atoms): 56 to 317 s each on one H200.", "LAK transmission in our DFT code, 2 runs (240 atoms): 66 to 315 s each on one H200."]}